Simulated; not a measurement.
{"material": "amorphous Co₅₃Hf₁₈Ni₁₇Fe₁₂", "nominal_atomic_percent": {"Co": 53.0, "Fe": 12.0, "Hf": 18.0, "Ni": 17.0}, "how_its_cells_were_made": "The learned potential PET-OMat-S 1.0 cooled 4 melts of about 100 atoms (starting temperature 1700 to 1900 K) at 15 to 41 K/ps, with its pressure corrected to DFT's, to 45% of their starting temperature, and then to 300 K in a few ps. VASP, in r²SCAN at one k-point, with collinear spin from a ferromagnetic start, then relaxed each glass's atoms and volume at 0 K. So fast a quench leaves more disorder than a real glass has, and the composition may really crystallise or unmix.", "cell": "Number 3 of 4. One cell's values scatter about the glass's.", "atoms_in_the_cell": {"Co": 52, "Fe": 12, "Hf": 18, "Ni": 17}, "structure": {"method": "A learned potential's quench, relaxed in r²SCAN by VASP.", "cubic_cell_side_angstrom": 10.802, "positions_angstrom": {"Co": [[9.83, 5.27, 4.82], [10.32, 1.66, 3.35], [6.5, 2.99, 6.13], [5.95, 2.8, 3.63], [3.88, 1.44, 2.56], [0.98, 5.21, 6.38], [6.0, 7.15, 8.62], [4.2, 8.59, 8.28], [3.18, 4.98, 7.3], [2.23, 1.03, 6.57], [4.36, 2.7, 7.56], [4.47, 0.19, 7.87], [0.1, 8.36, 9.27], [2.8, 1.4, 8.9], [5.19, 9.49, 4.68], [3.13, 8.13, 4.74], [5.37, 4.81, 8.02], [9.55, 6.42, 9.74], [8.61, 10.43, 7.41], [1.41, 9.75, 5.5], [8.42, 4.39, 6.58], [6.8, 6.06, 6.59], [10.57, 9.16, 7.15], [6.0, 0.09, 2.98], [7.31, 7.28, 10.49], [6.5, 0.93, 7.37], [1.03, 3.82, 3.99], [8.89, 8.62, 0.53], [6.72, 8.95, 1.34], [9.27, 9.19, 5.16], [3.29, 1.52, 0.32], [3.59, 3.45, 3.59], [1.7, 3.16, 7.87], [6.84, 4.14, 1.9], [3.9, 6.27, 9.22], [4.9, 10.53, 0.99], [7.42, 0.31, 0.62], [4.68, 8.11, 10.71], [1.62, 8.23, 2.98], [4.89, 4.53, 5.46], [8.63, 1.98, 6.97], [1.34, 10.69, 10.36], [9.46, 10.16, 9.76], [5.76, 4.08, 10.26], [7.76, 2.76, 0.04], [1.07, 2.61, 10.05], [1.98, 9.91, 8.17], [1.82, 1.45, 4.23], [7.59, 5.46, 8.74], [4.34, 3.77, 1.35], [6.97, 3.08, 8.44], [8.15, 1.16, 9.22]], "Fe": [[7.28, 8.95, 3.71], [5.83, 1.98, 1.24], [4.53, 6.89, 6.6], [8.14, 5.07, 0.21], [8.79, 10.29, 2.38], [3.63, 10.16, 9.93], [2.66, 3.29, 5.72], [7.09, 4.91, 4.43], [3.09, 10.27, 3.53], [5.67, 6.07, 0.67], [5.33, 1.69, 9.69], [0.23, 10.21, 3.56]], "Hf": [[6.81, 8.75, 6.51], [3.04, 6.05, 0.99], [9.58, 3.64, 8.92], [9.7, 6.63, 7.17], [4.67, 8.11, 2.58], [2.75, 5.8, 4.4], [7.75, 6.69, 2.38], [1.71, 3.21, 1.67], [7.8, 0.59, 4.88], [0.09, 0.9, 8.26], [9.5, 4.01, 2.53], [6.45, 9.77, 9.48], [0.16, 7.06, 0.88], [10.03, 1.38, 0.64], [10.7, 2.92, 5.89], [1.31, 5.4, 9.25], [4.57, 1.24, 5.24], [1.98, 7.53, 7.17]], "Ni": [[8.3, 7.05, 4.91], [8.41, 2.99, 4.58], [5.05, 5.36, 2.99], [2.3, 7.96, 9.94], [3.59, 9.71, 6.3], [9.8, 8.08, 3.04], [0.38, 7.47, 5.02], [1.59, 0.6, 1.9], [10.58, 4.49, 0.33], [2.68, 9.21, 1.18], [7.95, 1.85, 2.46], [8.42, 8.27, 8.6], [0.15, 9.59, 1.22], [10.39, 0.46, 5.71], [3.37, 3.74, 9.78], [0.51, 5.98, 3.05], [5.77, 7.0, 4.59]]}}, "density": {"method": "The volume that VASP's r²SCAN gave after the learned potential's quench.", "known_error": "Against 31 measured amorphous metals it was 3% high on average, and its root-mean-square error in a change was 9%.", "g_per_cm3": 10.5}}